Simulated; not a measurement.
{"formula": "Hg3TaSe2F6", "space_group": "C2/m", "property": "refractive index and optical absorption", "method": {"name": "r²SCAN+rVV10 by independent particles, moved to HSE06's gap, without excitons, local fields, phonons or spin–orbit coupling", "program": "dft", "known_error": "We have no test on magnets, and in our tests on 54 other crystals with direct gaps over 1.2 eV, it missed the refractive index measured below the gap by 3% on average."}, "notes": ["The onsets share the error of HSE06's gap. We have no test on such magnets, and in our tests on 44 magnetic insulators of 3d metals HSE06 missed the measured gap by 0.7 eV on average.", "The remaining notes are on the crystal's structure and ground state.", "r²SCAN+rVV10 can choose the wrong magnetic order, or give one to a crystal that really has none."], "caution": "The crystal's structure or ground state is in some doubt; see the notes after the results.", "structure": {"cell": {"a": 14.685, "b": 7.229, "c": 4.669, "beta": 102.79}, "sites": [["Hg", "2a", 0, 0, 0], ["Hg", "4f", 0.25, 0.25, 0.5], ["Ta", "2d", 0, 0.5, 0.5], ["Se", "4i", 0.1966, 0, 0.1366], ["F", "4i", 0.4168, 0, 0.7607], ["F", "8j", 0.0758, 0.3106, 0.7171]], "relaxed_in": "r²SCAN+rVV10", "starting_structure": "a calculated one from the Alexandria database"}, "values": {"refractive_index_at_long_wavelengths": 2.47, "electronic_permittivity": 6.12, "refractive_index_at_589_nm": 2.31, "refractive_index_at_589_nm_by_polarisation": {"at 17° from a": 2.07, "at 29° from b": 2.4, "at 41° from c": 2.46}, "birefringence_at_long_wavelengths": 0.414, "birefringence_at_589_nm": 0.391, "abbe_number": null, "onset_of_direct_absorption_at_1_per_μm_eV": 0.95, "onset_above_band_gap_eV": 0.4, "onset_of_direct_absorption_at_10_per_μm_eV": 0.97, "direct_absorption_at_589_nm_per_μm": 12, "efficiency_of_an_ideal_solar_cell_0.5_μm_thick_by_direct_absorption_percent": 8.1}, "ground_state": {"method": "r²SCAN+rVV10", "program": "dft", "energy_above_hull_meV_per_atom": 17, "magnetic_order": "antiferromagnetic"}, "notes_on_the_results": {"notes": ["Every transition is moved up by 0.46 eV, which makes the least direct gap 0.95 eV, as in HSE06. The band gap in HSE06 is 0.55 eV, and without phonons nothing is absorbed between the two.", "The transition across r²SCAN+rVV10's least direct gap is weak: its Kane energy 2|p|²/m is 0.11 eV, as a mean over polarisations. The first transition at that point whose mean Kane energy is 1 eV or more lies 2.39 eV higher. But absorption is strong just above that gap, so the transition across the least direct gap doesn't describe the edge.", "Up to 8 eV, the mean ε₂, smoothed by 0.1 eV, has 6 peaks, of which the lowest in energy and the most prominent are 5.4 at 1.0 eV, 2.3 at 2.1 eV, 4.2 at 3.2 eV and 6.6 at 5.6 eV.", "Light of 589 nm lies above the direct gap, so the index there is the real part of a complex one, which we haven't tested and which can change fast with the wavelength. The mean index doesn't rise from 656 nm to 486, where it is 2.50 and 2.32, so it has no Abbe number.", "Sunlight (AM1.5G) offers 64.8 mA/cm² above the band gap of 0.55 eV, of which a film 500 nm thick on a mirror, with no reflection at its front, absorbs 32.5 by direct transitions. With only the radiative loss of a perfect absorber with that gap, a film's efficiency would be 8.1%. With so indirect a gap a real film also absorbs with a phonon's help, as silicon does, and could be far more efficient.", "In a magnet one shift for all transitions is crude, and those within an ion's own shell, which colour many such crystals, are missing. Its magnetic order, with its orbitals, has less symmetry than the given structure, and so adds to any difference between polarisations. Domains, or warmth, would average that part out. Local fields would lower the index and the absorption most for light polarised perpendicular to its layers. In our tests on four layered semiconductors, that index less the one within the layers was 0.2 to 0.6 too high, so a large birefringence may be half the real one, and a small one many times too small or of the wrong sign. If p, d or f levels of Hg form a band edge, spin–orbit coupling mixes them, which can brighten a weak or forbidden transition, though not one that parity forbids.", "The remaining notes are on the crystal's structure and ground state.", "In its magnetic order, a distortion strains the crystal by up to 0.3% and shifts atoms by up to 0.01 Å, which is averaged out in the structure that is given.", "The ground state's band edges weren't searched for again with spin–orbit coupling, so its gap with that may be too wide.", "In r²SCAN+rVV10, a gap as narrow as this crystal's is often half the real one, or less."]}, "run_times": {"this_property": ["HSE06 single point with band energies, 3 runs (24 atoms, 3×3×3 k-mesh, spin-polarised): from 2.2 min to 3.2 min (both of those: bands at 7 k-points) on 32 vCPUs (Intel Xeon), summing to 8.1 min.", "PBEsol+U single point (24 atoms, 8 k-points, spin-polarised): 21 s on 4 vCPUs (Intel Xeon).", "HSE06 single point (24 atoms, 3×3×3 k-mesh, spin-polarised): 87 s on 32 vCPUs (Intel Xeon).", "r²SCAN+rVV10 single point with independent-particle optics (24 atoms, 192 k-points, 250 bands, k·p interpolation between the k-points, spin-polarised): 6.8 min on 16 vCPUs (Intel Xeon).", "r²SCAN+rVV10 single point with independent-particle optics (24 atoms, 192 k-points, 1 k-point for the optics, 40 empty bands, spin-polarised): 3.6 min on 16 vCPUs (Intel Xeon).", "Together these used 7.9 vCPU-hours."]}}